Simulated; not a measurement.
{"series": "Ti (in place of Mo) paired with another guest in Mo", "what_changes": "the other guest", "about": "These values are gathered from the members' own records, and the series may have further members that aren't given here. A pair of members is compared in the methods that have both. The methods disagree on it if two put it in opposite orders, each by more than any stated margin, and it's otherwise too close to tell if one is within that margin. Signs are counted likewise. A percentage is null where the mean size is within the margin. Agreement between methods doesn't show that they're right.", "quantities": [{"quantity": "the greatest binding energy among the forms calculated, positive where the two attract, in eV", "methods_and_checks": ["Plane-wave PAW DFT in VASP 6.6.1, at 0 K and with no zero-point energy, in one periodic supercell of the ideal crystal. The learned potential PET-MAD proposed starts, and r²SCAN relaxed them. PBEsol and RPBE are single points on those structures, scaled to each one's own volume, and might themselves prefer others. All three share r²SCAN's corrections for a denser k-mesh and for elastic images. Against five measured pairs of substitutional metals in Cu and Ag, r²SCAN's mean error is 0.03 eV (29%), and it missed our mark on their differences, so close members may be out of order. It binds six measured pairs with interstitial guests in Nb and Ta 8 to 80% too weakly, which met our mark for two interstitials, and missed it for an interstitial with a substitutional guest. Compounds haven't been checked. In three tests in Al and Cu, a larger cell moved r²SCAN's values by 0.001 to 0.08 eV (2 to 60%)."], "members": [{"member": "Al (in place of Mo)", "note": "r²SCAN's are 5.23 Å apart.", "r²SCAN": -0.019, "PBEsol": -0.008, "RPBE": -0.011}, {"member": "B (between the sites)", "note": "r²SCAN's are 4.81 Å apart. Its own record lists doubts.", "r²SCAN": 0.098, "PBEsol": 0.084, "RPBE": 0.078}, {"member": "C (between the sites)", "note": "r²SCAN's are 1.93 Å apart. Its own record lists doubts.", "r²SCAN": 0.308, "PBEsol": 0.272, "RPBE": 0.222}, {"member": "Cl (in place of Mo)", "note": "r²SCAN's are 2.60 Å apart.", "r²SCAN": 0.232, "PBEsol": 0.166, "RPBE": 0.176}, {"member": "F (off-centre in a vacancy of Mo)", "note": "r²SCAN's are 2.07 Å apart. Its own record lists doubts.", "r²SCAN": 0.395, "PBEsol": 0.374, "RPBE": 0.369}, {"member": "H (between the sites)", "note": "r²SCAN's are 1.83 Å apart.", "r²SCAN": 0.245, "PBEsol": 0.224, "RPBE": 0.212}, {"member": "N (between the sites)", "note": "r²SCAN's are 1.89 Å apart. Its own record lists doubts.", "r²SCAN": 0.61, "PBEsol": 0.556, "RPBE": 0.511}, {"member": "O (between the sites)", "note": "r²SCAN's are 1.87 Å apart.", "r²SCAN": 0.853, "PBEsol": 0.819, "RPBE": 0.765}, {"member": "P (in place of Mo)", "note": "r²SCAN's are 3.03 Å apart.", "r²SCAN": 0.016, "PBEsol": 0.019, "RPBE": 0.013}, {"member": "S (in place of Mo)", "note": "r²SCAN's are 2.75 Å apart.", "r²SCAN": 0.092, "PBEsol": 0.058, "RPBE": 0.079}, {"member": "Ti (in place of Mo)", "note": "r²SCAN's are 5.24 Å apart.", "r²SCAN": -0.029, "PBEsol": -0.021, "RPBE": -0.019}], "agreement": {"margin": 0.02, "all methods": {"on_each_member's_sign": {"agree": 8, "disagree": 0, "too_close_to_tell": 3}, "on_each_pair's_order": {"agree": 51, "disagree": 0, "too_close_to_tell": 4}}, "PBEsol against r²SCAN": {"on_each_member's_sign": {"agree": 9, "disagree": 0, "too_close_to_tell": 2}, "on_each_pair's_order": {"agree": 52, "disagree": 0, "too_close_to_tell": 3}, "mean_difference": -0.0235, "mean_absolute_difference_as_percent_of_the_mean_size": 10.4, "mean_absolute_difference_in_changes_between_members_as_percent_of_their_mean_size": 9.3}, "RPBE against r²SCAN": {"on_each_member's_sign": {"agree": 8, "disagree": 0, "too_close_to_tell": 3}, "on_each_pair's_order": {"agree": 51, "disagree": 0, "too_close_to_tell": 4}, "mean_difference": -0.0369, "mean_absolute_difference_as_percent_of_the_mean_size": 15.3, "mean_absolute_difference_in_changes_between_members_as_percent_of_their_mean_size": 14.8}}}, {"quantity": "the binding energy of the closest form calculated (r²SCAN's lowest of any within 0.15 Å of the least distance), positive where the two attract, in eV", "methods_and_checks": ["Plane-wave PAW DFT in VASP 6.6.1, at 0 K and with no zero-point energy, in one periodic supercell of the ideal crystal. The learned potential PET-MAD proposed starts, and r²SCAN relaxed them. PBEsol and RPBE are single points on those structures, scaled to each one's own volume, and might themselves prefer others. All three share r²SCAN's corrections for a denser k-mesh and for elastic images. Against five measured pairs of substitutional metals in Cu and Ag, r²SCAN's mean error is 0.03 eV (29%), and it missed our mark on their differences, so close members may be out of order. It binds six measured pairs with interstitial guests in Nb and Ta 8 to 80% too weakly, which met our mark for two interstitials, and missed it for an interstitial with a substitutional guest. Compounds haven't been checked. In three tests in Al and Cu, a larger cell moved r²SCAN's values by 0.001 to 0.08 eV (2 to 60%)."], "members": [{"member": "Al (in place of Mo)", "note": "r²SCAN's are 2.77 Å apart.", "r²SCAN": -0.227, "PBEsol": -0.214, "RPBE": -0.21}, {"member": "B (between the sites)", "note": "r²SCAN's are 1.98 Å apart. Its own record lists doubts.", "r²SCAN": 0.08, "PBEsol": 0.079, "RPBE": 0.025}, {"member": "C (between the sites)", "note": "r²SCAN's are 1.93 Å apart. Its own record lists doubts.", "r²SCAN": 0.308, "PBEsol": 0.272, "RPBE": 0.222}, {"member": "Cl (in place of Mo)", "note": "r²SCAN's are 2.40 Å apart.", "r²SCAN": 0.161, "PBEsol": 0.093, "RPBE": 0.117}, {"member": "F (off-centre in a vacancy of Mo)", "note": "r²SCAN's are 2.07 Å apart. Its own record lists doubts.", "r²SCAN": 0.395, "PBEsol": 0.374, "RPBE": 0.369}, {"member": "H (between the sites)", "note": "r²SCAN's are 1.83 Å apart.", "r²SCAN": 0.245, "PBEsol": 0.224, "RPBE": 0.212}, {"member": "N (between the sites)", "note": "r²SCAN's are 1.89 Å apart. Its own record lists doubts.", "r²SCAN": 0.61, "PBEsol": 0.556, "RPBE": 0.511}, {"member": "O (between the sites)", "note": "r²SCAN's are 1.87 Å apart.", "r²SCAN": 0.853, "PBEsol": 0.819, "RPBE": 0.765}, {"member": "P (in place of Mo)", "note": "r²SCAN's are 2.73 Å apart.", "r²SCAN": -0.108, "PBEsol": -0.118, "RPBE": -0.112}, {"member": "S (in place of Mo)", "note": "r²SCAN's are 2.47 Å apart.", "r²SCAN": -0.022, "PBEsol": -0.071, "RPBE": -0.047}, {"member": "Ti (in place of Mo)", "note": "r²SCAN's are 2.79 Å apart.", "r²SCAN": -0.235, "PBEsol": -0.212, "RPBE": -0.205}], "agreement": {"margin": 0.02, "all methods": {"on_each_member's_sign": {"agree": 11, "disagree": 0}, "on_each_pair's_order": {"agree": 52, "disagree": 0, "too_close_to_tell": 3}}, "PBEsol against r²SCAN": {"on_each_member's_sign": {"agree": 11, "disagree": 0}, "on_each_pair's_order": {"agree": 53, "disagree": 0, "too_close_to_tell": 2}, "mean_difference": -0.0235, "mean_absolute_difference_as_percent_of_the_mean_size": 10.2, "mean_absolute_difference_in_changes_between_members_as_percent_of_their_mean_size": 8.4}, "RPBE against r²SCAN": {"on_each_member's_sign": {"agree": 11, "disagree": 0}, "on_each_pair's_order": {"agree": 53, "disagree": 0, "too_close_to_tell": 2}, "mean_difference": -0.0375, "mean_absolute_difference_as_percent_of_the_mean_size": 15.6, "mean_absolute_difference_in_changes_between_members_as_percent_of_their_mean_size": 12.5}}}]}